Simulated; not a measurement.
{"formula": "CsPbCl3", "space_group": "Pm-3m", "property": "the elastic constants, and the bulk, shear and Young's moduli, in a hybrid", "method": {"name": "small strains in a hybrid, starting from the crystal as relaxed in HSEsol", "program": "dft", "run_in": "HSEsol", "as_run": ["The DFT code strained the relaxed crystal in HSEsol. Its stresses are corrected for a coarse k-mesh by runs of r²SCAN."], "in_general": "The crystal is strained slightly along each independent direction, in the hybrid that relaxed it and its own magnetic order. Each cell's atoms are relaxed on a coarse k-mesh, and r²SCAN's change of stress on a fine one corrects for that, except in a magnetic or correlated insulator, or where a strain nearly closes r²SCAN's gap. The moduli are Hill's means at 0 K. The DFT code relaxes the crystal and each strained cell's atoms, and gives the stresses. Our own scripts combine them and fit the constants."}, "notes": ["The DFT code strained the relaxed crystal in HSEsol. Its stresses are corrected for a coarse k-mesh by runs of r²SCAN."], "caution": "Some of these results are doubtful; see the notes after them.", "structure": {"cell": {"a": 5.623}, "sites": [["Cs", "1a", 0, 0, 0], ["Pb", "1b", 0.5, 0.5, 0.5], ["Cl", "3c", 0, 0.5, 0.5]], "relaxed_in": "HSEsol", "starting_structure": "a calculated one from the Materials Project"}, "values": {"bulk_modulus_in_GPa": 25, "shear_modulus_in_GPa": 10, "Young's_modulus_in_GPa": 27}, "notes_on_the_results": {"notes": ["Elastic constants in GPa (atoms relaxed under strains of about 1%): C₁₁ = 59.1, C₁₂ = 8.1, C₄₄ = 5.1.", "A polycrystal, by Hill's mean: bulk modulus 25.1 GPa, shear modulus 10.3 GPa, Young's modulus 27.3 GPa, Poisson's ratio 0.32. The crystal is so anisotropic that the mean is only a rough guide, since Reuss's and Voigt's bounds put the shear modulus between 7.4 and 13.2 GPa.", "Held at the hybrid's lattice and not its own, and with its atoms relaxed, r²SCAN gives a bulk modulus of 27.9 GPa and a shear modulus of 11.1 GPa."]}, "run_times": {"this_calculation": ["r²SCAN relaxation in a fixed cell for the elastic constants, 3 runs (5 atoms, 5×5×5 k-mesh, 1 step): 4 to 8 s each on 4 vCPUs (Intel Xeon), summing to 19 s.", "HSEsol relaxation in a fixed cell for the elastic constants, 2 runs (5 atoms, 32 k-points, 1 step): 13 to 14 s each on 16 vCPUs (AMD EPYC).", "r²SCAN single point for the elastic constants, 4 runs (5 atoms): from 3 s (32 k-points) to 4 s (5×5×5 k-mesh) on 4 vCPUs (Intel Xeon), summing to 14 s.", "Together these used 9.4 vCPU-minutes."]}}